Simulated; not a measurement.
{"formula": "C7H7IN2O3", "space_group": "P-1", "property": "spin–orbit splittings at the band edges", "method": {"name": "r²SCAN with spin–orbit coupling", "program": "dft", "known_error": "In our tests on 11 semiconductors with no atom heavier than tellurium, r²SCAN's split-off energies were typically 5% under the measured ones (in Carrier and Wei, arXiv:cond-mat/0403409), while its gaps are usually too narrow, and its spin splittings have had only one test against measurement (Sakano et al., arXiv:1205.3005)."}, "notes": ["The bands, and so the gap, were made self-consistent with spin–orbit coupling, with no atom moved.", "The crystal has an inversion, which with time reversal keeps every level twofold, so no band's spins are split.", "Coordinates of k are in the reciprocal axes of the conventional cell."], "caution": "The crystal's structure or ground state is in some doubt; see the notes after the results.", "values": {"r²SCAN_gap_without_the_coupling_eV": 1.72, "r²SCAN_gap_with_the_coupling_eV": 1.72, "valence_top_at": "zone-boundary point k = (0, 0.5, 0)", "conduction_bottom_at": "Γ", "valence_spin_splitting_meV": 0, "valence_spin_splitting_coefficient_α_eV_Å": 0, "conduction_spin_splitting_meV": 0, "conduction_spin_splitting_coefficient_α_eV_Å": 0}, "structure": {"cell": {"a": 8.061, "b": 7.979, "c": 8.198, "alpha": 111.59, "beta": 114.09, "gamma": 94.13}, "sites": [["C", "2i", 0.0151, 0.4958, 0.2709], ["C", "2i", 0.0446, 0.3413, 0.7029], ["C", "2i", 0.0757, 0.6657, 0.9104], ["C", "2i", 0.1965, 0.3388, 0.8601], ["C", "2i", 0.225, 0.6602, 0.0668], ["C", "2i", 0.2768, 0.9761, 0.2845], ["C", "2i", 0.2914, 0.4957, 0.0466], ["H", "2i", 0.0285, 0.7797, 0.4392], ["H", "2i", 0.024, 0.7887, 0.9242], ["H", "2i", 0.131, 0.9642, 0.2573], ["H", "2i", 0.3009, 0.0304, 0.1893], ["H", "2i", 0.3711, 0.0686, 0.4395], ["H", "2i", 0.4958, 0.3912, 0.201], ["H", "2i", 0.5036, 0.6169, 0.3323], ["O", "2i", 0.2225, 0.347, 0.411], ["O", "2i", 0.2652, 0.643, 0.5857], ["O", "2i", 0.3208, 0.8004, 0.2521], ["N", "2i", 0.1757, 0.4952, 0.431], ["N", "2i", 0.4361, 0.4988, 0.2046], ["I", "2i", 0.2837, 0.0917, 0.8221]], "relaxed_in": "r²SCAN+rVV10", "starting_structure": "a measured one from the Crystallography Open Database"}, "ground_state": {"method": "r²SCAN+rVV10", "program": "dft", "energy_above_hull_meV_per_atom": 412, "magnetic_order": "none"}, "notes_on_the_results": {"notes": ["Without the coupling, neither edge is a threefold level that lies clear of the other bands, so no split-off energy is given.", "The remaining notes are on the crystal's structure and ground state.", "In our tests on crystals of molecules, so narrow a gap in r²SCAN+rVV10 was typically 25 to 40% narrower than HSE06's, which may itself be too narrow."]}, "run_times": {"this_property": ["r²SCAN single point, 2 runs (40 atoms): 13 s (3×3×3 k-mesh) and 13 s (100 k-points) on 16 vCPUs.", "r²SCAN single point with band energies, 2 runs (40 atoms, 3×3×3 k-mesh): 6 s (bands at 14 k-points) and 19 s (bands at 125 k-points) on 16 vCPUs (AMD EPYC).", "r²SCAN+SOC single point with band energies (40 atoms, 3×3×3 k-mesh, with a search for the band edges over many further k-points): 19 s on 16 vCPUs (Intel Xeon).", "Together these used 19 vCPU-minutes."]}}